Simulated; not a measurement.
{"formula": "Ta2RuPdSn2", "space_group": "I-42d", "property": "refractive index and optical absorption", "method": {"name": "r²SCAN by independent particles, moved to HSE06's gap, without excitons, local fields, phonons or spin–orbit coupling", "program": "dft", "known_error": "In our tests on 54 crystals with direct gaps over 1.2 eV, it missed the refractive index measured below the gap by 3% on average, while Abbe numbers were about a quarter too high, and absorption near the edge was often only half the measured."}, "notes": ["The onsets share the error of HSE06's gap. In our tests on 13 compounds of Ru, Rh or Os without moments, to which it gave under 2.3 eV, HSE06's gap was always wider than the measured one, by 0.35 eV on average.", "The remaining notes are on the crystal's structure and ground state.", "In an intermetallic compound, boride, carbide or silicide of a transition metal, the gap in r²SCAN can be too wide as well as too narrow."], "caution": "Some of these results are doubtful; see the notes after them.", "values": {"refractive_index_at_long_wavelengths": 4.27, "electronic_permittivity": 18.2, "refractive_index_at_589_nm": 6.42, "refractive_index_at_589_nm_by_polarisation": {"across c": 6.49, "along c": 6.28}, "birefringence_at_long_wavelengths": 0.011, "birefringence_at_589_nm": 0.213, "abbe_number": null, "onset_of_direct_absorption_at_1_per_μm_eV": 1.79, "onset_above_band_gap_eV": 0.66, "onset_of_direct_absorption_at_10_per_μm_eV": 2.09, "direct_absorption_at_589_nm_per_μm": 12, "efficiency_of_an_ideal_solar_cell_0.5_μm_thick_by_direct_absorption_percent": 15.4}, "structure": {"cell": {"a": 6.193, "c": 12.35}, "sites": [["Ta", "8d", 0.239, 0.25, 0.125], ["Ru", "4a", 0, 0, 0], ["Pd", "4b", 0, 0, 0.5], ["Sn", "8d", 0.7486, 0.25, 0.125]], "relaxed_in": "r²SCAN", "starting_structure": "a calculated one from the Open Quantum Materials Database"}, "ground_state": {"method": "r²SCAN", "program": "dft", "energy_above_hull_meV_per_atom": 50, "magnetic_order": "none"}, "notes_on_the_results": {"notes": ["Every transition is moved up by 0.45 eV, which makes the least direct gap 1.59 eV, as in HSE06. The band gap in HSE06 is 1.14 eV, and without phonons nothing is absorbed between the two.", "The transition across r²SCAN's least direct gap, at Γ, is weak: its Kane energy 2|p|²/m is 0.12 eV, as a mean over polarisations (0.00 across c and 0.35 along c). The first transition at that point whose mean Kane energy is 1 eV or more lies 0.53 eV higher.", "The polarisations' onsets lie close together: their spread, from where one reaches 1 per μm to where all do, is 0.06 eV.", "Up to 9 eV, the mean ε₂, smoothed by 0.1 eV, has peaks of 35 at 2.5 eV and 16 at 5.5 eV.", "Light of 589 nm lies above the direct gap, so the index there is the real part of a complex one, which we haven't tested and which can change fast with the wavelength. The mean index doesn't rise from 656 nm to 486, where it is 5.58 and 5.43, so it has no Abbe number.", "Sunlight (AM1.5G) offers 43.0 mA/cm² above the band gap of 1.14 eV, of which a film 500 nm thick on a mirror, with no reflection at its front, absorbs 20.2 by direct transitions. With only the radiative loss of a perfect absorber with that gap, a film's efficiency would be 15.4%. With so indirect a gap a real film also absorbs with a phonon's help, as silicon does, and could be far more efficient.", "Spin–orbit coupling, which is left out, narrows the least direct gap by 0.20 eV, and may move the onsets by as much."]}, "run_times": {"this_property": ["HSE06 single point with band energies (12 atoms, 75 k-points, bands at 6 k-points): 49 s on 16 vCPUs (AMD EPYC).", "r²SCAN single point with independent-particle optics (12 atoms, 147 k-points, 175 bands, k·p interpolation between the k-points): 66 s on 4 vCPUs (AMD EPYC).", "r²SCAN single point with independent-particle optics (12 atoms, 147 k-points, 1 k-point for the optics, 58 empty bands): 31 s on 4 vCPUs (AMD EPYC).", "Together these used 20 vCPU-minutes."]}}